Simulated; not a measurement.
{"formula": "PtTe", "space_group": "R-3m", "property": "sound speeds, the Debye temperature, and rough estimates of the thermal conductivity", "method": {"name": "Christoffel's equation for sound, starting from the crystal as relaxed in MS2", "program": "VASP 6.6.1", "run_in": "MS2", "by_quantity": ["Debye temperature, longitudinal speed of sound, transverse speed of sound: MS2, from the elastic constants"], "in_general": "The elastic constants, from strained cells in the ground state's own method, give the speeds and the Debye temperature. Cahill's model gives the conductivity of a glass, and Slack's formula a rough one for the crystal, with no scattering calculated and the anharmonicity guessed from Poisson's ratio. In our test on 51 measured crystals, with r²SCAN's elastic constants, Slack's was typically off by a factor of 2.6, either way. The ground state's own program gives the stresses. Our own scripts fit the elastic constants to them, and apply the published formulas.", "caveats": ["MS2 has no long-range dispersion forces, so any speed that rests on contacts between neutral layers, chains or molecules is unsure."]}, "notes": ["MS2 has no long-range dispersion forces, so any speed that rests on contacts between neutral layers, chains or molecules is unsure."], "values": {"longitudinal_sound_speed_of_a_polycrystal_in_km/s": 2.93, "shear_sound_speed_of_a_polycrystal_in_km/s": 1.55, "Debye_mean_of_the_sound_speeds_in_km/s": 1.69, "highest_sound_speed_in_any_direction_in_km/s": 3.54, "lowest_sound_speed_in_any_direction_in_km/s": 1.21, "acoustic_impedance_of_a_polycrystal_in_MRayl": 35.0, "Debye_temperature_from_the_elastic_constants_in_K": 178, "least_lattice_thermal_conductivity_at_300_K_by_Cahill's_model_in_W/(m_K)": 0.41, "lattice_thermal_conductivity_at_300_K_by_Slack's_formula_in_W/(m_K)": null}, "structure": {"cell": {"a": 3.956, "c": 19.865}, "sites": [["Pt", "6c", 0, 0, 0.1304], ["Te", "6c", 0, 0, 0.4023]], "relaxed_in": "MS2", "starting_structure": "a measured one from the Crystallography Open Database"}, "notes_on_the_results": {"notes": ["Sound, from the elastic constants by VASP's MS2: in a polycrystal 2.93 km/s lengthwise and 1.55 in shear, from a bulk modulus of 64.5 GPa, a shear modulus of 28.8 GPa and a density of 11.94 g/cm³. Its acoustic impedance is 35.0 MRayl.", "The three waves' speeds in km/s are 3.43, 2.01 and 1.21 along a; 2.30, 1.59 and 1.59 along c. Over all directions they range from 1.21 to 3.54.", "Debye temperature: 178 K, from a mean speed of 1.69 km/s, which is over the single crystal's directions and weights the slowest waves most.", "Cahill's model gives 0.41 W/(m K) at 300 K for the conductivity that its lattice would have as a glass, which is roughly the least that it could have.", "In MS2 it is a metal, whose electrons carry and scatter heat, so Slack's estimate is left out."]}, "run_times": {"this_calculation": ["The learned potential PET-OMat, finite-difference Hessian to precondition DFT's relaxation, 4 runs (4 atoms): 12 to 13 s each on 4 vCPUs (AMD EPYC), summing to 49 s.", "VASP, MS2 relaxation in a fixed cell for the elastic constants, 4 runs (4 atoms, 19×19×19 k-mesh, 3 steps): 24 to 58 min each on 32 vCPUs (AMD EPYC), summing to 2.6 h.", "Together these used 85 vCPU-hours."]}}